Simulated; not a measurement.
{"formula": "Cs3Pa4O12", "space_group": "Im-3m", "property": "relaxed structure and formation energy", "method": {"name": "r²SCAN", "program": "dft", "known_error": "On compounds of Pa to Cm in our tests, with or without rVV10, it missed over 50 measured formation enthalpies by 0.07 to 0.08 eV per atom and 147 volumes by 2.2% on average. Its competing phases and elements may have used any of our builds. Put on one zero, their energies agreed within 0.13 meV per atom in nine of ten, but about one magnetic run in fifty ended in another state."}, "notes": ["A learned potential took the relaxation's first steps, and DFT finished it. No distortion of lower symmetry was looked for, except any that an order of spins or orbitals brings, so the crystal may be unstable against one.", "The values with spin–orbit coupling rest on a further run, with no atom moved. All the others leave it out. With Pa to Cm we haven't tested the coupling's effect on the formation energy against measurement, and it can differ much between functionals and between programs.", "The hull is built from a list of measured and predicted phases of these elements, in the same method. Most of those were relaxed by a learned potential and then loosely by DFT, which in a few left the potential's cell as it was.", "In our tests the cohesive energies of Th to Cm missed by up to 1 eV per atom.", "The states at the Fermi level are averaged over about 0.1 eV.", "The formation energy is relative to bcc Cs, tetragonal Pa and O₂ molecules.", "Our list of phases has no other structure of this formula, so none was compared.", "Few compounds of Pa have been made, so a missing competing phase is likelier than usual.", "Protactinium has no stable isotope, so this crystal is radioactive."], "caution": "Some of these results are doubtful; see the notes after them.", "structure": {"cell": {"a": 8.774}, "sites": [["Cs", "6b", 0, 0.5, 0.5], ["Pa", "8c", 0.25, 0.25, 0.25], ["O", "24h", 0, 0.2526, 0.2526]], "relaxed_in": "r²SCAN", "before_relaxation": {"source": "a calculated one from the Alexandria database", "space_group": "Im-3m", "cell": {"a": 8.827}, "sites": [["Cs", "6b", 0, 0.5, 0.5], ["Pa", "8c", 0.25, 0.25, 0.25], ["O", "24h", 0, 0.2525, 0.2525]]}}, "values": {"formation_energy_eV_per_atom": -3.226, "energy_above_hull_meV_per_atom": 91, "cohesive_energy_eV_per_atom": 6.47, "band_gap_eV": 0.0, "states_at_fermi_level_per_eV_per_atom": 0.3, "unenhanced_sommerfeld_coefficient_mJ_per_K2_per_mol_of_atoms": 0.7, "density_g_per_cm3": 7.45, "volume_Å3_per_atom": 17.78, "magnetic_order": "none", "formation_energy_with_spin_orbit_eV_per_atom": -3.267, "band_gap_with_spin_orbit_eV": 0.0, "states_at_fermi_level_with_spin_orbit_per_eV_per_atom": 0.19, "dimensions_of_bonding": 3, "is_polar": false, "nearest_neighbours_Å": {"Pa–O": 2.19, "Cs–O": 3.07}, "neighbours": {"Cs": "12 O (4 at 3.07 and 8 at 3.10 Å) [CsO₁₂ cuboctahedron]", "Pa": "6 O at 2.19 Å [PaO₆ octahedron]", "O": "2 Pa at 2.19 Å (178° apart) and 3 Cs (1 at 3.07 and 2 at 3.10 Å)"}, "shortest_distances_of_other_pairs_Å": {"Cs–Pa": 3.8}, "lowest_mixture_of_other_formulas": [{"formula": "CsPaO3", "space_group": "Fd-3m", "share_of_atoms": 0.789, "formation_energy_eV_per_atom": -3.303, "structure_is_from": "our own calculations"}, {"formula": "Pa2O5", "space_group": "R-3m", "share_of_atoms": 0.184, "formation_energy_eV_per_atom": -3.848, "structure_is_from": "our own calculations"}, {"formula": "O2", "space_group": "C2/m", "share_of_atoms": 0.026, "formation_energy_eV_per_atom": -0.028, "structure_is_from": "the Materials Project"}], "energy_above_that_mixture_meV_per_atom": 91}, "notes_on_the_results": {"notes": ["Through its 6 O, Pa shares corners with 6 Pa (Pa–O–Pa 178°). That count leaves out Cs.", "No moments survive from a start with parallel spins.", "By the formula's charges, its anions' p bands have holes, which r²SCAN tends to spread too far. A real crystal would probably trap those, on single anions or between two, and so have a gap."]}, "run_times": {"relaxation_and_ground_state": ["The learned potential PET-MAD, first guess at the structure, which DFT may not use (19 atoms): 9 s on 4 vCPUs (AMD EPYC).", "r²SCAN single point, 4 runs (19 atoms): from 14 s (4×4×4 k-mesh, light settings) to 25 s (7×7×7 k-mesh) on 4 vCPUs (Intel Xeon), summing to 71 s.", "r²SCAN relaxation (19 atoms, 5×5×5 k-mesh, 5 steps): 7 s on 16 vCPUs (AMD EPYC).", "r²SCAN single point with band energies (19 atoms, 6×6×6 k-mesh, bands at 47 k-points): 9 s on 16 vCPUs (Intel Xeon).", "r²SCAN single point with density of states (19 atoms, 4×4×4 k-mesh, 8×8×8 k-mesh for the density of states): 27 s on 4 vCPUs (Intel Xeon).", "r²SCAN+SOC single point with density of states (19 atoms, 4×4×4 k-mesh, 8×8×8 k-mesh for the density of states): 25 s on 16 vCPUs (Intel Xeon).", "Together these used 18 vCPU-minutes."]}}